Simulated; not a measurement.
{"formula": "Sr2PdAl7", "space_group": "P-4m2", "property": "relaxed structure and formation energy", "method": {"name": "r²SCAN", "program": "dft", "known_error": "On alloys and other crystals with few anions or none in our tests, it missed measured formation enthalpies by 0.05 eV per atom and volumes by 1.5% on average. Its competing phases and elements may have used any of our builds. Put on one zero, their energies agreed within 0.13 meV per atom in nine of ten, but about one magnetic run in fifty ended in another state."}, "notes": ["A learned potential took the relaxation's first steps, and DFT finished it. No distortion of lower symmetry was looked for, except any that an order of spins or orbitals brings, so the crystal may be unstable against one.", "The hull is built from a list of measured and predicted phases of these elements, in the same method. Most of those were relaxed by a learned potential and then loosely by DFT, which in a few left the potential's cell as it was.", "In our tests the cohesive energies of 22 transition metals missed by 0.4 eV per atom on average, and a compound carries its elements' errors in proportion.", "The states at the Fermi level are averaged over about 0.1 eV.", "A label such as Al1 counts that element's sites, in the structure's order.", "The formation energy is relative to fcc Sr (ferromagnetic in r²SCAN, unlike the real metal; the moments lower that metal by about 8 meV per Sr atom), fcc Pd (ferromagnetic in r²SCAN, unlike the real metal; the moments lower that metal by about 10 meV per Pd atom) and fcc Al.", "Our list of phases has no other structure of this formula, so none was compared."], "structure": {"cell": {"a": 4.358, "c": 11.308}, "sites": [["Sr", "2g", 0, 0.5, 0.2448], ["Pd", "1a", 0, 0, 0], ["Al", "1b", 0.5, 0.5, 0], ["Al", "1c", 0.5, 0.5, 0.5], ["Al", "1d", 0, 0, 0.5], ["Al", "2g", 0, 0.5, 0.64], ["Al", "2g", 0, 0.5, 0.8762]], "relaxed_in": "r²SCAN", "before_relaxation": {"source": "a calculated one from the Alexandria database", "space_group": "P-4m2", "cell": {"a": 4.358, "c": 11.4}, "sites": [["Sr", "2g", 0, 0.5, 0.2463], ["Pd", "1a", 0, 0, 0], ["Al", "1b", 0.5, 0.5, 0], ["Al", "1c", 0.5, 0.5, 0.5], ["Al", "1d", 0, 0, 0.5], ["Al", "2g", 0, 0.5, 0.6396], ["Al", "2g", 0, 0.5, 0.8739]]}}, "values": {"formation_energy_eV_per_atom": -0.382, "energy_above_hull_meV_per_atom": 45, "cohesive_energy_eV_per_atom": 3.66, "band_gap_eV": 0.0, "states_at_fermi_level_per_eV_per_atom": 0.35, "unenhanced_sommerfeld_coefficient_mJ_per_K2_per_mol_of_atoms": 0.82, "density_g_per_cm3": 3.64, "volume_Å3_per_atom": 21.47, "magnetic_order": "none", "dimensions_of_bonding": 3, "is_polar": false, "nearest_neighbours_Å": {"Al–Al": 2.59, "Pd–Al": 2.59, "Sr–Al": 3.35}, "neighbours": {"Sr": "14 Al at 3.35 to 3.62 Å and 2 Pd at 3.52 Å", "Pd": "8 Al (4 at 2.59 and 4 at 3.08 Å) and 4 Sr at 3.52 Å [distorted cuboctahedron]", "Al1": "4 Al at 2.59 Å, 4 Pd at 3.08 Å and 4 Sr at 3.52 Å [distorted cuboctahedron]", "Al2 and Al3": "8 Al (4 at 2.69 and 4 at 3.08 Å) and 4 Sr at 3.62 Å [distorted cuboctahedron]", "Al4": "5 Al (1 at 2.67 and 4 at 2.69 Å) and 4 Sr at 3.35 Å", "Al5": "2 Pd at 2.59 Å, 3 Al (2 at 2.59 and 1 at 2.67 Å) and 4 Sr at 3.37 Å"}, "lowest_mixture_of_other_formulas": [{"formula": "SrPd2Al5", "space_group": "Immm", "share_of_atoms": 0.4, "formation_energy_eV_per_atom": -0.655, "structure_is_from": "OQMD"}, {"formula": "SrAl4", "space_group": "I4/mmm", "share_of_atoms": 0.375, "formation_energy_eV_per_atom": -0.26, "structure_is_from": "the Materials Project"}, {"formula": "SrAl2", "space_group": "Imma", "share_of_atoms": 0.225, "formation_energy_eV_per_atom": -0.3, "structure_is_from": "the Materials Project"}], "energy_above_that_mixture_meV_per_atom": 45}, "notes_on_the_results": {"notes": ["No moments survive from a start with parallel spins."]}, "run_times": {"relaxation_and_ground_state": ["The learned potential PET-MAD, first guess at the structure, which DFT may not use (10 atoms): 16 s on 4 vCPUs (Intel Xeon).", "r²SCAN single point, 4 runs (10 atoms): from 9 s (144 k-points, light settings) to 38 s (384 k-points) on 4 vCPUs (Intel Xeon), summing to 80 s.", "r²SCAN relaxation (10 atoms, 196 k-points, 5 steps): 6 s on 16 vCPUs (AMD EPYC).", "r²SCAN single point with band energies (10 atoms, 200 k-points, bands at 121 k-points): 6 s on 16 vCPUs (AMD EPYC).", "Together these used 9.6 vCPU-minutes."]}}